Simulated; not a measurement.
{"formula": "BaCuN", "space_group": "P4_2/mmc", "property": "optical response and colour of a metal", "method": {"name": "r²SCAN", "program": "dft", "known_error": "In our tests on 21 metals, its reflectance near 633 nm missed the measured one by 4 percentage points in the median, but by 19 to 28 in copper, TiN and AuAl₂, and in an earlier test by 38 in VN."}, "notes": ["The spectrum is that of independent particles, without local fields or spin–orbit coupling. The free electrons' damping isn't calculated, but taken as 0.1 eV. The transitions between bands are smeared by 0.1 eV, and their lifetimes, which would smooth peaks and dips, are left out.", "A reflectance is a flat surface's at normal incidence, and the colour is that of its mirror reflection in daylight. They and ε are means over polarisations. The film is free-standing and has that mean ε, and the sunlight is AM1.5G. The sphere is far smaller than the wavelength, and a value for a range is a mean over photon energy. The dip is the lowest clear local minimum from 390 to 750 nm, and its place is only rough.", "r²SCAN puts the filled d bands of Cu too high, so any transitions from them begin too low, in a true metal by some tenths of an eV.", "The lowest plasmon is taken as the first energy at which ε₁ rises through zero with an ε₂ under 2, or under 5 if that zero is sharp. The strongest peak of energy loss can lie far higher."], "caution": "The crystal's structure or ground state is in some doubt; see the notes after the results.", "values": {"unscreened_plasma_energy_of_free_electrons_eV": 1.56, "least_unscreened_plasma_energy_over_polarisations_eV": 1.38, "polarisation_of_plasmon_and_onset": "along c", "lowest_plasmon_eV": 0.65, "interband_onset_eV": null, "width_of_clear_window_above_plasmon_eV": 0.1, "reflectance_percent": {"450 nm": 25, "550 nm": 29, "633 nm": 30, "650 nm": 30}, "permittivity_at_633_nm": {"ε1": 8.1, "ε2": 6.2}, "dip_in_reflectance": {"wavelength_nm": 430, "reflectance_percent": 25}, "interband_ε2": {"0.5 eV": 1.9, "0.75 eV": 2.3, "1 eV": 2.8, "1.25 eV": 3.9, "1.5 eV": 3.7, "2 eV": 6.3, "3 eV": 4.7, "5 eV": 5.2}, "colour_CIELAB": {"L*": 61, "a*": -1, "b*": 5, "C*": 5}, "sunlight_absorbed_by_an_opaque_piece_percent": 73, "daylight_through_a_10_nm_film_percent": 52, "width_of_hyperbolic_range_eV": 0.04, "absorption_of_a_small_sphere_in_water_um2_per_um3": {"400 to 700 nm": 12, "700 to 1350 nm": 3.7}, "mean_interband_ε2_from_800_to_2500_nm": 3.0}, "structure": {"cell": {"a": 3.775, "c": 8.203}, "sites": [["Ba", "2e", 0, 0, 0.25], ["Cu", "2b", 0.5, 0.5, 0], ["N", "2c", 0, 0.5, 0]], "relaxed_in": "r²SCAN", "starting_structure": "a calculated one from the Alexandria database"}, "ground_state": {"method": "r²SCAN", "program": "dft", "energy_above_hull_meV_per_atom": 99, "magnetic_order": "none"}, "notes_on_the_results": {"notes": ["The free electrons' plasma energy is 1.56 eV (1.4 across c and 1.9 along c). The plasmon is given for light polarised along c, where the crystal conducts best. With the transitions between bands, the lowest plasmon lies at 0.65 eV, where that polarisation's ε₁ rises through zero and ε₂, with the free electrons' part, is 2.0. With such a loss a zero counts only if its width is under a fifth of its energy, and this one's width is 0.13 eV, which depends on the assumed damping. By axis, the lowest plasmons are: none under 8 eV (a zero at 0.42 eV is too damped) across c and 0.65 eV along c.", "Up to 8 eV, the mean ε₂ of the transitions between bands has local peaks of 6.4 at 2.2 eV, 8.6 at 4.1 eV and 4.0 at 7.0 eV. For light polarised along c, the ε₂ of the transitions between bands is already over 1 at 0.3 eV, the lowest energy that is looked at, so no onset is given. But it falls under 1 higher up. Counting only energies below 5 eV, it stays there longest from 0.31 eV, and that stretch ends at 0.75 eV. It stays under 1 from the plasmon up to 0.75 eV, which is a clear window of 0.10 eV, less than the transitions are smeared by.", "At 633 nm, depending on the polarisation, it reflects 28% across c and 32% along c, a contrast of 4 points.", "Between 0.5 and 5 eV, a small sphere of it in water absorbs with its most prominent peak at 0.57 eV, where its cross-section for each volume is 9.7 μm² per μm³ and ε is −3.2 + 2.6i for the polarisation that absorbs most. By 5 eV that cross-section has risen further, to 59. The sphere's plasmon needs ε₁ near −3.5 and a small ε₂.", "From 6.20 eV to 6.52 eV, ε₁ is negative for one polarisation and positive for another, and that is the widest of several such stretches. But to count as hyperbolic it has to be larger in size than ε₂ in both, and no such range is 0.05 eV wide. Within that stretch it comes nearest at 6.44 eV, where ε is −0.12 + 3.5i across c and 2.7 + 3.9i along c.", "The remaining notes are on the crystal's structure and ground state.", "The crystal lies 99 meV per atom above another structure of this formula, a measured one (COD 1005050) in space group C2/c.", "The ground state's bands, in r²SCAN, touch or overlap only slightly, and that functional can close a real gap."]}, "run_times": {"this_property": ["r²SCAN single point with independent-particle optics (6 atoms, 512 k-points, 79 bands, k·p interpolation between the k-points): 41 s on 4 vCPUs (Intel Xeon)."]}}